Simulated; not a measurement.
{"formula": "MnClO2", "space_group": "R-3m", "property": "magnetic ground state among collinear orders", "method": {"name": "r²SCAN+U (U = 1.7 eV on Mn)", "program": "dft", "known_error": "On oxides and halides with a U in our tests, it told rightly whether a magnet has a net moment or is an antiferromagnet in 158 of 184, missed measured ordered moments by 0.3 μB on average, and gave an order to 10 of 11 that really have none. Its competing phases and elements may have used any of our builds. Put on one zero, their energies agreed within 0.13 meV per atom in nine of ten, but about one magnetic run in fifty ended in another state."}, "notes": ["The moments are spins alone, and a site's is that within a sphere whose radius is about 0.4 of its atom's shortest bond."], "caution": "Some of these results are doubtful; see the notes after them.", "structure": {"cell": {"a": 3.207, "c": 17.251}, "sites": [["Mn", "3a", 0, 0, 0], ["Cl", "3b", 0, 0, 0.5], ["O", "6c", 0, 0, 0.3873]], "relaxed_in": "r²SCAN+U (U = 1.7 eV on Mn)", "starting_structure": "a calculated one from the Alexandria database"}, "values": {"magnetic_order": "antiferromagnetic", "kind_of_order_is_decided_in_this_method": false, "net_moment_μB_per_formula_unit": 0.0, "site_moments_μB": {"Mn": [3.75, -3.75], "O": [0.14, -0.14]}, "list_of_orders": [{"order": "the ground state's order (spins opposed in none of the Mn–Mn pairs at 3.21 Å, none at 5.56 Å and all at 6.03 Å)", "energy_meV_per_magnetic_atom": -2.2}, {"order": "spins opposed in none of the Mn–Mn pairs at 3.21 Å, none at 5.56 Å and half at 6.03 Å", "energy_meV_per_magnetic_atom": -1.0}, {"order": "parallel spins", "energy_meV_per_magnetic_atom": 0}, {"order": "spins opposed in 1/3 of the Mn–Mn pairs at 3.21 Å, 2/3 at 5.56 Å and 1/6 at 6.03 Å", "energy_meV_per_magnetic_atom": 65}]}, "ground_state": {"method": "r²SCAN+U", "program": "dft", "energy_above_hull_meV_per_atom": 302}, "notes_on_the_results": {"notes": ["By their coarse meshes of k-points, the list's energies can be several meV off.", "The magnetic order is undecided, since the lowest states are too close to rank with confidence. One of them has a net moment of 4.0 μB per formula unit, and the values are for another. Spins are parallel out to 5.56 Å, and opposed in all of the Mn–Mn pairs at 6.04 Å and in none at 6.41 Å. The spins form alternating (001) layers, 5.8 Å apart.", "This is the lowest state found from eight collinear starts. The list's distances and energies, per Mn, are from rougher runs with fewer k-points, on the structure relaxed from parallel spins. With the two compared states relaxed and with the full k-points, this state lies 2.2 meV per Mn below parallel spins. The list leaves out further states, from +119 up.", "The Mn ions lie on a symmetry axis and, by a rough count from the net moment, may have their d level partly filled, and no run started from a Jahn–Teller distortion that alternates from ion to ion. So r²SCAN+U could have missed a gap that needs such a distortion, or an order of the orbitals or charges.", "The electrons with a U may settle in several states, and this is the lowest that a search found in this cell.", "The crystal comes out as a metal with its U, which suits insulators: a U favours moments, and an order of charges or orbitals that would open a gap can be missed."]}}